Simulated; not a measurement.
{"formula": "Tb3WB7", "space_group": "Cmcm", "property": "orbital make-up of the electronic states", "method": {"name": "r²SCAN, with Löwdin's projections of the states", "program": "our DFT code", "known_error": "In our tests on 61 crystals, our DFT code and VASP agreed within 0.05 eV on a centre and 1 point on a share nine times in ten, but another choice of orbitals often changes a share by 10 to 60% of itself, and typically moves a centre by 0.1 eV, or by 0.3 for an early metal's d and 0.7 for a metal's p."}, "notes": ["Our DFT code projects the states on free atoms' orbitals, made orthogonal by Löwdin's method, and our own script averages over energy, so counts and shares are approximate.", "A shell's centre is the mean energy of the middle 80% of its filled states, over all its element's atoms, and its marks are the means around their 10% and 90% points. Its count includes its share of the bonds, so a formally empty shell has one too.", "Energies are from the Fermi level, and states are counted down to −17 eV. A shell may have gaps between its marks, so its centre is a mean and needn't be a level. Weight in a distant band can pull a mark far out, and the centre too.", "Densities of states are of both spins, and are converged to about 5%, except beside narrow peaks and in dips. Those at the Fermi level are averaged over about 0.1 eV, so beside a steep edge they take in its tail.", "The rest of the states lies in shells that aren't named, such as most elements' outer s, or in no orbital, as between the atoms. Most metals' empty p shells aren't projected on, so their neighbours' counts and shares take in part of that weight.", "The d shell of Tb is wide enough to take in part of the neighbours' states, so its weight in the filled states and at the Fermi level can be too high.", "These states are calculated without spin–orbit coupling, which would split W 5d.", "The remaining notes are on the crystal's structure and ground state.", "Tb is calculated as trivalent, with its 4f electrons held in the core, so their moment and levels are left out. Its PAW file is pslibrary's, regenerated with an added f projector that was set by agreement with VASP.", "The ground state's values with spin–orbit coupling are our DFT code's without it, plus the changes that VASP finds in r²SCAN, since our DFT code can't add it with our PAW files that hold 4f electrons in the core."], "values": {"filled_shells": {"Tb 5d": {"electrons_per_atom": 2.1, "centre_eV": -3.05, "lower_mark_eV": -8.5, "upper_mark_eV": -0.5}, "W 5d": {"electrons_per_atom": 4.7, "centre_eV": -3.47, "lower_mark_eV": -8.4, "upper_mark_eV": -1.0}, "B 2p": {"electrons_per_atom": 2.4, "centre_eV": -3.73, "lower_mark_eV": -8.2, "upper_mark_eV": -1.3}}, "states_at_the_fermi_level_per_eV_per_atom": 0.13, "mean_states_per_eV_per_atom_in_ranges_from_the_fermi_level": {"−1.5 to 0 eV": 0.29, "−0.3 to 0 eV": 0.2, "0 to 0.3 eV": 0.22, "0 to 1.5 eV": 0.22}, "shares_at_the_fermi_level_percent": {"Tb 5d": 45, "B 2p": 27, "W 5d": 20, "the rest": 7}, "states_at_the_fermi_level_per_eV_per_atom_of_its_element": {"Tb 5d": 0.22, "W 5d": 0.3, "B 2p": 0.056}}, "structure": {"cell": {"a": 3.476, "b": 16.056, "c": 9.501}, "sites": [["Tb", "4c", 0, 0.2438, 0.25], ["Tb", "8f", 0, 0.1066, 0.5606], ["W", "4c", 0, 0.054, 0.25], ["B", "4c", 0, 0.4575, 0.25], ["B", "8f", 0, 0.2726, 0.5333], ["B", "8f", 0, 0.3653, 0.6474], ["B", "8f", 0, 0.4797, 0.5925]], "relaxed_in": "r²SCAN", "starting_structure": "a calculated one from the Materials Project"}, "ground_state": {"method": "r²SCAN", "program": "our DFT code", "energy_above_hull_meV_per_atom": 0, "magnetic_order_without_4f_moments": "none"}, "notes_on_the_results": {"notes": ["Within 1.5 eV of the Fermi level the density of states, per eV and atom and averaged over about 0.1 eV, is highest (0.50) at the lower end of that range. Within 1.5 eV of the Fermi level it is lowest (0.12) at −0.05 eV."]}, "run_times": {"this_property": ["Our DFT code, r²SCAN single point with density of states (22 atoms, 484 k-points, 2,527-point k-mesh for the density of states): 70 s on 16 vCPUs (AMD EPYC)."]}}